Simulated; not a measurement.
{"formula": "YScO2Se", "space_group": "P2_1/m", "property": "lattice thermal conductivity", "of": {"temperature_K": 300}, "method": {"name": "the phonons' Boltzmann equation with three-phonon, four-phonon and isotope scattering, and wave-like tunnelling between branches, on forces from r²SCAN", "program": "The DFT code, phono3py 4.13 and FourPhonon 1.3, with our own scripts for the force constants", "known_error": "In our test of r²SCAN near 300 K on 44 crystals that are bonded in three dimensions, it lay typically 13% above single crystals' measured values and 50% above polycrystals', and one in ten was off by a factor of 2."}, "notes": ["Y and Sc are ordered here on sites with like surroundings, over which a real sample may mix them at random. The conductivity is the ordered model's. Scattering by disorder is left out, so the disordered alloy's may be several times lower, above all where it mixes unlike masses.", "The conductivity is a mean over directions, for the perfect lattice as it is at 0 K, whether or not that survives to this temperature.", "The force constants were fitted to the forces in 142 randomly displaced supercells, with Born charges found by perturbation theory with r²SCAN.", "The strongest bonds set the cubic forces' share, which says little of a loosely held atom.", "The carriers' medians are weighted by the heat that each mode carries, and that of the free path needn't be the product of the other two. These medians follow whichever modes still carry the heat, so more scattering can raise them.", "The carriers' speed along a direction is only its part that way, and the figures that name no direction are of the mean.", "Branches are counted from the lowest at each wavevector.", "The phonons' mesh has 945 wavevectors, and a listed mode's share of the heat is that of all its equivalent wavevectors together. The modes nearest Γ also stand for the longer waves that the mesh misses, so their shares, and those of the lowest frequencies, depend on the mesh.", "Tunnelling between branches is in the conductivity, and is left out of the shares of the heat and of the medians.", "An element's sites are numbered in the order in which the structure lists them.", "Wavevectors q are in the reciprocal axes of the conventional cell.", "The remaining notes are on the crystal's structure and ground state.", "The gap in r²SCAN is typically 20 to 30% too narrow, by our tests."], "structure": {"cell": {"a": 6.378, "b": 3.935, "c": 7.322, "beta": 110.66}, "sites": [["Y", "2e", 0.1879, 0.25, 0.4343], ["Sc", "2e", 0.1562, 0.25, 0.9269], ["O", "2e", 0.9691, 0.25, 0.1038], ["O", "2e", 0.9861, 0.25, 0.6333], ["Se", "2e", 0.5328, 0.25, 0.2551]], "relaxed_in": "r²SCAN", "starting_structure": "a calculated one from the Alexandria database"}, "values": {"conductivity_W_per_m_K": 7.6, "conductivity_by_axis_W_per_m_K": {"a": 4.9, "b": 10, "c": 7.2}, "principal_conductivities_W_per_m_K": [4.9, 7.7, 10], "isotopically_pure_conductivity_W_per_m_K": 7.7, "conductivity_in_100_nm_grains_W_per_m_K": 5.2, "conductivity_by_axis_within_one_100_nm_grain_W_per_m_K": {"a": 3.1, "b": 7.7, "c": 4.5}, "frequency_below_which_heat_is_carried_in_100_nm_grains_cm-1": {"50%": 93, "90%": 355}, "percent_of_heat_by_the_lowest_three_branches_in_100_nm_grains": 51, "lattice_thermal_diffusivity_mm2_per_s": 3.8, "isochoric_heat_capacity_MJ_per_m3_K": 1.99, "heat_carriers": {"median_free_path_nm": 29, "median_speed_km_per_s": 2.9, "median_lifetime_ps": 9.5, "percent_of_heat_capacity_that_carries_half_the_heat": 1.6}, "heat_carriers_along_the_best_direction": {"median_speed_km_per_s": 2.1, "median_lifetime_ps": 6.4, "percent_of_heat_capacity_that_carries_half_the_heat": 2.8}, "heat_carriers_along_the_worst_direction": {"median_speed_km_per_s": 2.0, "median_lifetime_ps": 14, "percent_of_heat_capacity_that_carries_half_the_heat": 0.53}, "frequency_below_which_heat_is_carried_cm-1": {"50%": 65, "90%": 229}, "percent_of_heat_by_frequency_cm-1": {"0 to 50": 39, "50 to 100": 28, "100 to 150": 16, "150 to 200": 4, "200 to 250": 3, "250 to 300": 2, "300 to 350": 1, "350 to 400": 1, "400 to 450": 2, "over 450": 4}, "percent_of_heat_by_branch": {"1": 21, "2": 28, "3": 16, "4": 2, "5": 5, "6": 5, "7 to 30": 23}, "modes_that_carry_the_most_heat": [{"branch": 2, "at": "q = (0, 1/15, 0)", "equivalent_wavevectors": 2, "frequency_cm-1": 22, "speed_km_per_s": 3.8, "lifetime_ps": 160, "percent_of_heat": 2.6}, {"branch": 3, "at": "q = (1/9, 0, 0)", "equivalent_wavevectors": 2, "frequency_cm-1": 37, "speed_km_per_s": 5.9, "lifetime_ps": 56, "percent_of_heat": 2.5}, {"branch": 2, "at": "q = (1/9, 0, −1/7)", "equivalent_wavevectors": 2, "frequency_cm-1": 24, "speed_km_per_s": 3.5, "lifetime_ps": 140, "percent_of_heat": 2.4}, {"branch": 2, "at": "q = (0, 0, 1/7)", "equivalent_wavevectors": 2, "frequency_cm-1": 26, "speed_km_per_s": 3.7, "lifetime_ps": 97, "percent_of_heat": 1.9}, {"branch": 2, "at": "q = (0, 1/15, 1/7)", "equivalent_wavevectors": 4, "frequency_cm-1": 32, "speed_km_per_s": 3.6, "lifetime_ps": 60, "percent_of_heat": 1.8}, {"branch": 2, "at": "q = (1/9, 1/15, 0)", "equivalent_wavevectors": 4, "frequency_cm-1": 30, "speed_km_per_s": 3.5, "lifetime_ps": 66, "percent_of_heat": 1.7}, {"branch": 3, "at": "q = (0, 0, 1/7)", "equivalent_wavevectors": 2, "frequency_cm-1": 45, "speed_km_per_s": 6.3, "lifetime_ps": 28, "percent_of_heat": 1.6}, {"branch": 3, "at": "q = (0, 1/15, 0)", "equivalent_wavevectors": 2, "frequency_cm-1": 35, "speed_km_per_s": 5.7, "lifetime_ps": 39, "percent_of_heat": 1.5}], "heat_capacity_weighted_anharmonic_linewidth_percent_of_frequency": 1.6, "cubic_forces_at_classical_thermal_displacements_percent_of_harmonic": 15, "four_phonon_percent_of_heat_carrying_phonons_scattering": 5, "tunnelling_percent_of_conductivity": 3}, "ground_state": {"method": "r²SCAN", "program": "dft", "energy_above_hull_meV_per_atom": 5, "magnetic_order": "none"}, "notes_on_the_results": {"notes": ["The direction of the lowest principal value lies 4° from a.", "The conductivity would be 6% higher without four-phonon scattering, and 4% lower in the relaxation-time approximation.", "Our own correction for the longest sound waves, which phono3py's mesh samples poorly, gives 11% of the conductivity.", "The grains' walls are taken to scatter every phonon. The conductivity in grains includes 0.23 W/(m K) of tunnelling, which was calculated again with the walls' scattering added to the modes' widths. The values by axis within one grain include tunnelling.", "Tunnelling isn't calculated again for the mean values without four-phonon scattering and with one isotope of each element, but is held at 0.23 W/(m K).", "By the fitted force constants, the lowest optical mode at Γ is 77 cm⁻¹, moving the atoms mostly along b, with 65% of its kinetic energy on Se and 18% on Sc; and the lowest mode of the waves that double the cell, at q = (1/2, 0, 0), is 41 cm⁻¹, moving the atoms mostly along b, with 45% of its kinetic energy on Y, 30% on Sc and 19% on O (10% on O1). A mode can be low because its atoms are heavy, so these shares needn't show which atom is held most loosely.", "A separate calculation of its harmonic spectrum, by frozen waves, found no imaginary mode at its own wavevectors."]}, "run_times": {"this_property": ["Drawing of randomly displaced supercells: 1 s on 4 vCPUs (AMD EPYC).", "r²SCAN single point, 118 runs: from 10 s (30 atoms, 4 k-points) to 31 s (40 atoms, 2×2×2 k-mesh) on 4 vCPUs (AMD EPYC), summing to 39 min.", "r²SCAN single point, 28 runs (50 atoms): from 10 s (9 k-points) to 13 s (8 k-points) on 16 vCPUs (AMD EPYC), summing to 5.2 min.", "r²SCAN DFPT permittivity and Born charges with their ground state (10 atoms, 54 k-points, further k-points of its own for the field's response): 19 s on 16 vCPUs (AMD EPYC).", "phono3py and FourPhonon, phonon Boltzmann transport with three-phonon scattering and randomly sampled four-phonon processes, after a fit of force constants to given forces (10 atoms, 945 three-phonon q-points): 4.8 min on 16 vCPUs (Intel Xeon).", "Together these used 5.4 vCPU-hours."]}}